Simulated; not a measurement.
{"formula": "BaSrYNbO6", "space_group": "F-43m", "property": "band gap", "method": {"name": "HSE06, without phonons or spin–orbit coupling, but for the values that name the coupling", "program": "dft"}, "structure": {"cell": {"a": 8.404}, "sites": [["Ba", "4a", 0, 0, 0], ["Sr", "4b", 0.5, 0.5, 0.5], ["Y", "4c", 0.25, 0.25, 0.25], ["Nb", "4d", 0.75, 0.75, 0.75], ["O", "24g", 0.5136, 0.25, 0.25]], "relaxed_in": "r²SCAN", "starting_structure": "a calculated one from the Materials Project"}, "values": {"band_gap_eV": 4.51, "gap_type": "direct", "valence_top_at": "Γ", "conduction_bottom_at": "Γ", "least_direct_gap_eV": 4.51, "band_gap_with_spin_orbit_eV": 4.48}, "ground_state": {"method": "r²SCAN", "program": "dft", "energy_above_hull_meV_per_atom": 38, "band_gap_eV": 3.54, "magnetic_order": "none"}, "notes_on_the_results": {"notes": ["The gap with spin–orbit coupling is HSE06's, less the 0.03 eV that the coupling takes from the gap in r²SCAN on this structure.", "The remaining notes are on the crystal's structure and ground state.", "Another structure of this formula, one from the Materials Project in space group P-1, lies 25 meV per atom below the crystal."], "on_the_method": {"known_error": "In our tests on 35 oxides of early transition metals to which it gave over 4 eV, HSE06's gap was always wider than the measured one, mostly an edge of absorption, by 1.0 eV on average."}}, "run_times": {"this_property": ["HSE06 single point (10 atoms, 4×4×4 k-mesh): 11 s on 16 vCPUs (AMD EPYC).", "r²SCAN+SOC single point with band energies (10 atoms, 4×4×4 k-mesh, with a search for the band edges over many further k-points): 12 s on 16 vCPUs (AMD EPYC).", "Together these used 6.1 vCPU-minutes.", "Of these, the runs added for a study of the band edges with spin–orbit coupling (methods run: r²SCAN+SOC) used 3.2 vCPU-minutes.", "A calculation may also rest on runs that weren't added for it."]}}